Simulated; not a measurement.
{"series": "Wurtzites with 4 Y on cation sites, in a cell of 48 formula units, as a film at -3% strain", "what_changes": "the host", "about": "These values are gathered from the members' own records, and the series may have further members that aren't given here. A pair of members is compared in the methods that have both. The methods disagree on it if two put it in opposite orders, each by more than any stated margin, and it's otherwise too close to tell if one is within that margin. Signs are counted likewise. A percentage is null where the mean size is within the margin. Agreement between methods doesn't show that they're right.", "quantities": [{"quantity": "the wurtzite phase's gap, in eV", "methods_and_checks": ["DFT, from structures that the learned potential PET-MAD proposed. Each semilocal functional has its own relaxations, and any other method is a single point on those of r²SCAN+rVV10. A film is a bulk cell, strained from its own composition's stress-free wurtzite phase. The gap counts a defect's level. The nearest checks against measurements follow. The HSE06 gap, against AlScN, AlBN, AlYN and ZnMgO films: 12% off on 13 values (mark 10%); the changes are 39% off; 7 of 8 go the right way. This missed our marks."], "members": [{"member": "AlN", "r²SCAN+rVV10": 4.37, "r²SCAN": 4.39, "PBEsol": 3.67, "LDA": 3.89, "HSE06": 5.16}, {"member": "GaN", "r²SCAN+rVV10": 2.45, "r²SCAN": 2.45, "PBEsol": 1.98, "LDA": 2.19, "HSE06": 3.33}, {"member": "Al0.75Sc0.25N", "r²SCAN+rVV10": 3.71, "r²SCAN": 3.74, "PBEsol": 3.28, "LDA": 3.26, "HSE06": 4.6}, {"member": "Al0.67Sc0.33N", "r²SCAN+rVV10": 3.54, "r²SCAN": 3.56, "PBEsol": 3.1, "LDA": 3.08, "HSE06": 4.41}], "agreement": {"margin": 0.03, "all methods": {"on_each_member's_sign": {"agree": 4, "disagree": 0}, "on_each_pair's_order": {"agree": 6, "disagree": 0}}, "r²SCAN against r²SCAN+rVV10": {"on_each_member's_sign": {"agree": 4, "disagree": 0}, "on_each_pair's_order": {"agree": 6, "disagree": 0}, "mean_difference": 0.0175, "mean_absolute_difference_as_percent_of_the_mean_size": 0.5, "mean_absolute_difference_in_changes_between_members_as_percent_of_their_mean_size": 1.5}, "PBEsol against r²SCAN+rVV10": {"on_each_member's_sign": {"agree": 4, "disagree": 0}, "on_each_pair's_order": {"agree": 6, "disagree": 0}, "mean_difference": -0.51, "mean_absolute_difference_as_percent_of_the_mean_size": 14.5, "mean_absolute_difference_in_changes_between_members_as_percent_of_their_mean_size": 14.2}, "LDA against r²SCAN+rVV10": {"on_each_member's_sign": {"agree": 4, "disagree": 0}, "on_each_pair's_order": {"agree": 6, "disagree": 0}, "mean_difference": -0.413, "mean_absolute_difference_as_percent_of_the_mean_size": 11.7, "mean_absolute_difference_in_changes_between_members_as_percent_of_their_mean_size": 11.3}, "HSE06 against r²SCAN+rVV10": {"on_each_member's_sign": {"agree": 4, "disagree": 0}, "on_each_pair's_order": {"agree": 6, "disagree": 0}, "mean_difference": 0.857, "mean_absolute_difference_as_percent_of_the_mean_size": 24.4, "mean_absolute_difference_in_changes_between_members_as_percent_of_their_mean_size": 5.2}}}, {"quantity": "the barrier to uniform reversal by the layered hexagonal structure, in meV per formula unit", "methods_and_checks": ["DFT, from structures that the learned potential PET-MAD proposed. Each semilocal functional has its own relaxations, and any other method is a single point on those of r²SCAN+rVV10. A film is a bulk cell, strained from its own composition's stress-free wurtzite phase. A barrier is its top over the starting state, so it leaves out the larger climb from any lower structure on the way. Barriers have no measured values. The nearest checks against measurements follow, for r²SCAN+rVV10. The steepest slope of a uniform reversal's energy against its polarisation, in stress-free cells, against alloy films' coercive fields: 4.0 times as large on 9 values (mark 50%). This missed our marks. In clamped AlScN it's 6 times. Films switch by nuclei and moving walls. That slope's relative changes, against those of coercive fields: the changes are 39% off; 12 of 14 go the right way. This met our marks."], "members": [{"member": "AlN", "note": "Its own record lists a doubt. In r²SCAN+rVV10 the band by the layered hexagonal structure turns sharply at its highest image, which thus wasn't climbing when the band ended. So that barrier is only that image's height, and may be no saddle's.", "r²SCAN+rVV10": 630.4, "r²SCAN": 614.9, "PBEsol": 602.9, "LDA": 626.7, "HSE06": 616.3}, {"member": "GaN", "r²SCAN+rVV10": 620.4, "r²SCAN": 584.9, "PBEsol": 584.0, "LDA": 619.5, "HSE06": 599.3}, {"member": "Al0.75Sc0.25N", "note": "Its own record lists a doubt. In LDA the band by the layered hexagonal structure settled on another way than in r²SCAN+rVV10, so its top (409.2 meV per formula unit) isn't counted as this route's barrier.", "r²SCAN+rVV10": 502.3, "r²SCAN": 505.1, "PBEsol": 452.8, "HSE06": 493.8}, {"member": "Al0.67Sc0.33N", "r²SCAN+rVV10": 399.3, "r²SCAN": 426.5, "PBEsol": 326.6, "LDA": 313.6, "HSE06": 407.6}], "agreement": {"margin": 2.0, "all methods": {"on_each_member's_sign": {"agree": 4, "disagree": 0}, "on_each_pair's_order": {"agree": 6, "disagree": 0}}, "r²SCAN against r²SCAN+rVV10": {"on_each_member's_sign": {"agree": 4, "disagree": 0}, "on_each_pair's_order": {"agree": 6, "disagree": 0}, "mean_difference": -5.25, "mean_absolute_difference_as_percent_of_the_mean_size": 3.8, "mean_absolute_difference_in_changes_between_members_as_percent_of_their_mean_size": 25.4}, "PBEsol against r²SCAN+rVV10": {"on_each_member's_sign": {"agree": 4, "disagree": 0}, "on_each_pair's_order": {"agree": 6, "disagree": 0}, "mean_difference": -46.5, "mean_absolute_difference_as_percent_of_the_mean_size": 8.6, "mean_absolute_difference_in_changes_between_members_as_percent_of_their_mean_size": 18.3}, "HSE06 against r²SCAN+rVV10": {"on_each_member's_sign": {"agree": 4, "disagree": 0}, "on_each_pair's_order": {"agree": 6, "disagree": 0}, "mean_difference": -8.85, "mean_absolute_difference_as_percent_of_the_mean_size": 2.4, "mean_absolute_difference_in_changes_between_members_as_percent_of_their_mean_size": 11.6}, "LDA against r²SCAN+rVV10": {"on_each_member's_sign": {"agree": 3, "disagree": 0}, "on_each_pair's_order": {"agree": 3, "disagree": 0}, "mean_difference": -30.1, "mean_absolute_difference_as_percent_of_the_mean_size": 5.5, "mean_absolute_difference_in_changes_between_members_as_percent_of_their_mean_size": 36.7}}}, {"quantity": "the barrier on the lowest free path found, in meV per formula unit", "methods_and_checks": ["DFT, from structures that the learned potential PET-MAD proposed. Each semilocal functional has its own relaxations, and any other method is a single point on those of r²SCAN+rVV10. A film is a bulk cell, strained from its own composition's stress-free wurtzite phase. A barrier is its top over the starting state, so it leaves out the larger climb from any lower structure on the way. On a free path the rows of atoms needn't reverse in step, so its barrier depends on the cell's size. The main method is r²SCAN+rVV10. The other methods have only the saddle that is highest in the main one. Barriers have no measured values. The nearest checks against measurements follow, for r²SCAN+rVV10. The steepest slope of a uniform reversal's energy against its polarisation, in stress-free cells, against alloy films' coercive fields: 4.0 times as large on 9 values (mark 50%). This missed our marks. In clamped AlScN it's 6 times. Films switch by nuclei and moving walls. That slope's relative changes, against those of coercive fields: the changes are 39% off; 12 of 14 go the right way. This met our marks."], "members": [{"member": "AlN", "r²SCAN+rVV10": 75.8, "r²SCAN": 71.3, "PBEsol": 76.2, "LDA": 79.4, "HSE06": 72.2}, {"member": "GaN", "r²SCAN+rVV10": 108.9, "r²SCAN": 102.3, "PBEsol": 102.5, "LDA": 110.0, "HSE06": 99.6}, {"member": "Al0.75Sc0.25N", "r²SCAN+rVV10": 68.7, "r²SCAN": 65.9, "PBEsol": 66.1, "LDA": 68.2, "HSE06": 65.4}, {"member": "Al0.67Sc0.33N", "r²SCAN+rVV10": 69.1, "r²SCAN": 65.0, "PBEsol": 66.7, "LDA": 70.3, "HSE06": 63.7}], "agreement": {"margin": 2.0, "all methods": {"on_each_member's_sign": {"agree": 4, "disagree": 0}, "on_each_pair's_order": {"agree": 5, "disagree": 0, "too_close_to_tell": 1}}, "r²SCAN against r²SCAN+rVV10": {"on_each_member's_sign": {"agree": 4, "disagree": 0}, "on_each_pair's_order": {"agree": 5, "disagree": 0, "too_close_to_tell": 1}, "mean_difference": -4.5, "mean_absolute_difference_as_percent_of_the_mean_size": 5.6, "mean_absolute_difference_in_changes_between_members_as_percent_of_their_mean_size": 9.3}, "PBEsol against r²SCAN+rVV10": {"on_each_member's_sign": {"agree": 4, "disagree": 0}, "on_each_pair's_order": {"agree": 5, "disagree": 0, "too_close_to_tell": 1}, "mean_difference": -2.75, "mean_absolute_difference_as_percent_of_the_mean_size": 3.7, "mean_absolute_difference_in_changes_between_members_as_percent_of_their_mean_size": 16.2}, "LDA against r²SCAN+rVV10": {"on_each_member's_sign": {"agree": 4, "disagree": 0}, "on_each_pair's_order": {"agree": 5, "disagree": 0, "too_close_to_tell": 1}, "mean_difference": 1.35, "mean_absolute_difference_as_percent_of_the_mean_size": 2.0, "mean_absolute_difference_in_changes_between_members_as_percent_of_their_mean_size": 9.7}, "HSE06 against r²SCAN+rVV10": {"on_each_member's_sign": {"agree": 4, "disagree": 0}, "on_each_pair's_order": {"agree": 5, "disagree": 0, "too_close_to_tell": 1}, "mean_difference": -5.4, "mean_absolute_difference_as_percent_of_the_mean_size": 6.7, "mean_absolute_difference_in_changes_between_members_as_percent_of_their_mean_size": 15.6}}}, {"quantity": "the polarisation that reverses by the layered hexagonal structure, in μC/cm²", "methods_and_checks": ["DFT, from structures that the learned potential PET-MAD proposed. Each semilocal functional has its own relaxations, and any other method is a single point on those of r²SCAN+rVV10. A film is a bulk cell, strained from its own composition's stress-free wurtzite phase. The nearest checks against measurements follow, for r²SCAN+rVV10. The polarisation, against the remanent one of AlScN, AlBN, AlYN, AlGdN, GaScN and ZnMgO films: 7% off on 15 values (mark 10%); the changes are 37% off; 6 of 6 go the right way. This met our marks."], "members": [{"member": "AlN", "r²SCAN+rVV10": 142.5, "r²SCAN": 142.0, "PBEsol": 141.8, "LDA": 144.2}, {"member": "GaN", "r²SCAN+rVV10": 141.0, "r²SCAN": 140.0, "PBEsol": 140.6, "LDA": 143.7}, {"member": "Al0.75Sc0.25N", "r²SCAN+rVV10": 126.9, "r²SCAN": 126.9, "PBEsol": 126.0, "LDA": 127.6}, {"member": "Al0.67Sc0.33N", "r²SCAN+rVV10": 120.8, "r²SCAN": 121.1, "PBEsol": 119.5, "LDA": 120.5}], "agreement": {"margin": 0.3, "all methods": {"on_each_member's_sign": {"agree": 4, "disagree": 0}, "on_each_pair's_order": {"agree": 6, "disagree": 0}}, "r²SCAN against r²SCAN+rVV10": {"on_each_member's_sign": {"agree": 4, "disagree": 0}, "on_each_pair's_order": {"agree": 6, "disagree": 0}, "mean_difference": -0.3, "mean_absolute_difference_as_percent_of_the_mean_size": 0.3, "mean_absolute_difference_in_changes_between_members_as_percent_of_their_mean_size": 5.6}, "PBEsol against r²SCAN+rVV10": {"on_each_member's_sign": {"agree": 4, "disagree": 0}, "on_each_pair's_order": {"agree": 6, "disagree": 0}, "mean_difference": -0.825, "mean_absolute_difference_as_percent_of_the_mean_size": 0.6, "mean_absolute_difference_in_changes_between_members_as_percent_of_their_mean_size": 3.7}, "LDA against r²SCAN+rVV10": {"on_each_member's_sign": {"agree": 4, "disagree": 0}, "on_each_pair's_order": {"agree": 6, "disagree": 0}, "mean_difference": 1.2, "mean_absolute_difference_as_percent_of_the_mean_size": 1.0, "mean_absolute_difference_in_changes_between_members_as_percent_of_their_mean_size": 12.6}}}]}